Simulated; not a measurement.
{"material": "Cd(0001) on Ta₃N₅(011) (pseudobrookite structure)", "family": "metal films on covalent crystals", "design": {"metal": "Cd(0001)", "substrate": "Ta3N5(011)"}, "interface": "Cd(0001) on Ta₃N₅(011) (pseudobrookite structure)", "metal_structure": "hcp", "model": "A clean film on a clean face, at 0 K. It is strained to a common cell with at least six of its atoms to a layer, and never to a smaller one or a multiple of that, even where the two lattices match, so it usually meets the face at many different sites. The work of adhesion is the work to part them, or twice the metal's surface energy if that is less. The contact angle follows from it by the Young–Dupré equation.", "method": "r²SCAN+rVV10 with PAW at 450 eV, in the DFT code. The learned potential PET-MAD searched for the face's reconstruction and the film's placing, and DFT relaxed the lowest that it found, with the ceramic's lower half held and the film's outer layers rigid. There is no dipole correction. Each material's crystal and surface energy, and an insulator's band edges, were calculated once beforehand, and aren't among this design's timed runs.", "check_against_measurements": {"summary": "This method failed its check. The work of adhesion was compared with published wetting, mostly read at second hand. Nearly all is of liquid drops, whose works were divided by 0.78, the median ratio of the liquids' measured tensions to the calculated surface energies. On 27 pairs, changes were 0.65 J/m² off, where 0.45 was allowed and predicting none gives 0.61, and the values were 0.7 J/m² too high on average, perhaps because the measured faces were oxidised. Changes of metal on one crystal were 0.44 off, against 0.70, and changes of crystal 0.92, against 0.36. The angle was not scored, and the height and the barrier are unchecked. Only six of the listed crystals were compared, and no film of Sb, Bi or a compound.", "properties": {}}, "warnings": ["A barrier below about 1 eV may be no barrier at all, since r²SCAN's Fermi level stops near its own conduction edge, which lies up to 0.8 eV below HSE06's."], "caution": "Some of these results are doubtful; see the notes after them.", "work_of_adhesion_J_per_m2": 0.73, "work_to_part_J_per_m2": 0.73, "work_to_part_before_sides_relax_J_per_m2": 0.97, "work_to_part_by_PET_MAD_J_per_m2": 0.45, "given_back_as_sides_relax_J_per_m2": {"film": 0.16, "ceramic": 0.08}, "contact_angle_degrees": 54, "metal_surface_energy_J_per_m2": 0.46, "ceramic_surface_energy_mean_of_both_faces_J_per_m2": 1.81, "first_layer_above_highest_ceramic_atom_angstrom": 1.66, "first_layer_to_nearest_ceramic_atom": {"Cd–N": {"least_angstrom": 2.23, "mean_angstrom": 2.97, "film_atoms": 14, "film_atoms_near_the_least": 5, "near_means_within_angstrom": 0.35}, "Cd–Ta": {"least_angstrom": 3.13, "mean_angstrom": 3.6, "film_atoms": 14, "film_atoms_near_the_least": 6, "near_means_within_angstrom": 0.35}}, "in_the_top_angstrom_of_a_cell_of_the_bare_face": "2 N and 1 Ta", "area_angstrom2": 112.2, "film_principal_strains": [0.0661, -0.015], "angle_as_laid_between_film_shortest_in_plane_bond_and_face_shortest_repeat_degrees": 20.6, "k_mesh": [3, 2, 1], "electron_barrier_with_HSE06_edges_eV": -0.0, "ceramic_HSE06_gap_on_its_mesh_eV": 2.29, "barrier_range_over_the_middle_atoms_eV": 0.9, "barrier_definition": "The bulk's HSE06 conduction edge, lined up on the electrostatic potential at the slab's middle atoms, less the slab's r²SCAN+rVV10 Fermi level. The range is the span of those atoms' line-ups. That span is between single sites of a thin, relaxed slab, and isn't the mean's error. In 173 test designs the innermost atoms alone moved the mean by at most about 0.25 eV.", "bulk_HSE06_and_r2SCAN_edges_seconds_on_16_CPUs": 50, "crystals": ["Ta₃N₅ is indexed in Cmcm, with a = 3.869 Å, b = 10.242 Å, c = 10.269 Å, as DFT relaxed it. It started from the Crystallography Open Database's entry 1005006, which PET-MAD relaxed first."], "structure_relaxed_by_PET_MAD": {"cell_angstrom": [[7.737, 0.0, 0.0], [0.0, 14.504, 0.0], [0.0, 0.0, 32.761]], "elements": ["N", "N", "Ta", "Ta", "N", "N", "N", "N", "Ta", "Ta", "N", "N", "Ta", "Ta", "N", "N", "N", "N", "Ta", "Ta", "N", "N", "Ta", "Ta", "N", "N", "N", "N", "Ta", "Ta", "N", "N", "N", "N", "Ta", "Ta", "N", "N", "N", "N", "Ta", "Ta", "N", "N", "Ta", "Ta", "N", "N", "N", "N", "Ta", "Ta", "N", "N", "Ta", "Ta", "N", "N", "N", "N", "Ta", "Ta", "N", "N", "N", "N", "Ta", "Ta", "N", "N", "N", "N", "Ta", "Ta", "N", "N", "Ta", "Ta", "N", "N", "N", "N", "Ta", "Ta", "N", "N", "Ta", "Ta", "N", "N", "N", "N", "Ta", "Ta", "N", "N", "Cd", "Cd", "Cd", "Cd", "Cd", "Cd", "Cd", "Cd", "Cd", "Cd", "Cd", "Cd", "Cd", "Cd", "Cd", "Cd", "Cd", "Cd", "Cd", "Cd", "Cd", "Cd", "Cd", "Cd", "Cd", "Cd", "Cd", "Cd", "Cd", "Cd", "Cd", "Cd", "Cd", "Cd", "Cd", "Cd", "Cd", "Cd", "Cd", "Cd", "Cd", "Cd", "Cd", "Cd", "Cd", "Cd", "Cd", "Cd", "Cd", "Cd", "Cd", "Cd", "Cd", "Cd", "Cd", "Cd"], "positions_angstrom": [[3.867, 0.486, 5.5], [7.736, 0.486, 5.5], [1.933, 0.305, 6.056], [5.802, 0.305, 6.056], [7.736, 6.814, 6.424], [3.868, 6.814, 6.424], [1.934, 9.302, 6.699], [5.802, 9.302, 6.699], [7.737, 8.591, 7.091], [3.868, 8.591, 7.091], [1.933, 13.097, 6.981], [5.802, 13.097, 6.981], [1.934, 11.202, 7.47], [5.802, 11.202, 7.47], [7.736, 3.656, 7.608], [3.868, 3.656, 7.608], [7.737, 10.793, 7.864], [3.868, 10.793, 7.864], [1.933, 3.276, 8.118], [5.802, 3.276, 8.118], [1.933, 1.162, 7.839], [5.802, 1.162, 7.839], [7.736, 5.824, 8.02], [3.868, 5.824, 8.02], [1.934, 5.338, 8.497], [5.802, 5.338, 8.497], [7.737, 7.782, 8.84], [3.868, 7.782, 8.84], [1.934, 14.047, 8.973], [5.802, 14.047, 8.973], [1.934, 11.832, 9.39], [5.802, 11.832, 9.39], [7.737, 13.71, 9.492], [3.868, 13.71, 9.492], [7.737, 11.438, 9.862], [3.868, 11.438, 9.862], [1.933, 3.105, 10.029], [5.802, 3.105, 10.029], [7.737, 5.566, 10.435], [3.868, 5.566, 10.435], [1.934, 5.056, 10.703], [5.803, 5.056, 10.703], [0.0, 9.701, 10.712], [3.869, 9.701, 10.712], [0.0, 7.664, 10.85], [3.869, 7.664, 10.85], [1.934, 0.124, 11.139], [5.803, 0.124, 11.139], [1.934, 7.185, 11.331], [5.803, 7.185, 11.331], [0.0, 14.172, 11.627], [3.866, 14.168, 11.632], [0.002, 12.126, 11.803], [3.878, 12.125, 11.804], [1.929, 2.199, 11.797], [5.807, 2.198, 11.796], [7.737, 1.734, 12.098], [3.868, 1.73, 12.111], [1.933, 4.165, 12.472], [5.812, 4.171, 12.472], [7.742, 10.383, 12.608], [3.87, 10.384, 12.609], [7.733, 8.091, 13.005], [3.872, 8.09, 13.006], [1.937, 10.019, 13.114], [5.805, 10.021, 13.114], [1.936, 7.779, 13.49], [5.804, 7.777, 13.51], [7.757, 14.042, 13.662], [3.853, 14.03, 13.67], [1.925, 1.945, 14.049], [5.811, 1.95, 14.031], [7.732, 1.506, 14.514], [3.874, 1.529, 14.469], [1.937, 6.126, 14.64], [5.801, 6.129, 14.678], [1.926, 4.005, 14.376], [5.81, 4.022, 14.376], [7.745, 11.046, 14.66], [3.866, 11.055, 14.66], [7.734, 3.639, 14.929], [3.871, 3.635, 14.914], [1.942, 10.613, 15.052], [5.799, 10.625, 15.041], [1.935, 8.688, 15.485], [5.807, 8.689, 15.503], [7.732, 13.164, 15.353], [3.89, 13.2, 15.381], [1.946, 12.533, 15.842], [5.804, 12.535, 15.774], [7.68, 0.47, 16.114], [3.936, 0.526, 16.104], [1.932, 6.988, 16.384], [5.798, 6.999, 16.42], [7.752, 6.787, 17.01], [3.848, 6.788, 17.003], [6.478, 8.65, 19.262], [3.783, 7.513, 19.155], [7.785, 5.516, 18.874], [6.899, 11.586, 19.005], [4.141, 10.549, 19.052], [9.18, 9.61, 19.086], [7.083, 14.43, 18.298], [4.484, 13.466, 19.264], [9.62, 12.454, 18.281], [7.303, 17.147, 19.045], [4.541, 16.186, 17.993], [2.013, 15.227, 19.275], [5.044, 19.002, 18.938], [2.342, 18.189, 18.878], [7.485, 9.756, 21.876], [4.564, 8.719, 21.867], [9.467, 7.547, 21.31], [7.961, 12.948, 21.645], [5.266, 11.781, 21.768], [2.446, 10.883, 21.79], [8.39, 16.024, 21.837], [5.694, 14.981, 21.644], [2.964, 13.895, 21.888], [8.9, 19.079, 21.747], [6.132, 18.028, 21.855], [3.424, 16.989, 21.67], [6.69, 6.595, 21.604], [3.923, 20.056, 21.58], [6.19, 8.433, 24.475], [3.426, 7.397, 24.475], [8.4, 6.361, 24.475], [6.742, 11.541, 24.475], [3.979, 10.505, 24.475], [8.953, 9.469, 24.475], [7.295, 14.649, 24.475], [4.532, 13.613, 24.475], [9.506, 12.577, 24.475], [7.848, 17.757, 24.475], [5.084, 16.721, 24.475], [2.321, 15.685, 24.475], [5.637, 19.829, 24.475], [2.874, 18.793, 24.475], [7.295, 9.815, 27.26], [4.532, 8.779, 27.26], [9.506, 7.743, 27.26], [7.848, 12.922, 27.26], [5.084, 11.886, 27.26], [2.321, 10.85, 27.26], [8.4, 16.03, 27.26], [5.637, 14.994, 27.26], [2.874, 13.958, 27.26], [8.953, 19.138, 27.26], [6.19, 18.102, 27.26], [3.426, 17.066, 27.26], [6.742, 6.707, 27.26], [3.979, 20.174, 27.26]]}, "structure_relaxed_by_DFT": {"cell_angstrom": [[7.737, 0.0, 0.0], [0.0, 14.504, 0.0], [0.0, 0.0, 32.761]], "elements": ["N", "N", "Ta", "Ta", "N", "N", "N", "N", "Ta", "Ta", "N", "N", "Ta", "Ta", "N", "N", "N", "N", "Ta", "Ta", "N", "N", "Ta", "Ta", "N", "N", "N", "N", "Ta", "Ta", "N", "N", "N", "N", "Ta", "Ta", "N", "N", "N", "N", "Ta", "Ta", "N", "N", "Ta", "Ta", "N", "N", "N", "N", "Ta", "Ta", "N", "N", "Ta", "Ta", "N", "N", "N", "N", "Ta", "Ta", "N", "N", "N", "N", "Ta", "Ta", "N", "N", "N", "N", "Ta", "Ta", "N", "N", "Ta", "Ta", "N", "N", "N", "N", "Ta", "Ta", "N", "N", "Ta", "Ta", "N", "N", "N", "N", "Ta", "Ta", "N", "N", "Cd", "Cd", "Cd", "Cd", "Cd", "Cd", "Cd", "Cd", "Cd", "Cd", "Cd", "Cd", "Cd", "Cd", "Cd", "Cd", "Cd", "Cd", "Cd", "Cd", "Cd", "Cd", "Cd", "Cd", "Cd", "Cd", "Cd", "Cd", "Cd", "Cd", "Cd", "Cd", "Cd", "Cd", "Cd", "Cd", "Cd", "Cd", "Cd", "Cd", "Cd", "Cd", "Cd", "Cd", "Cd", "Cd", "Cd", "Cd", "Cd", "Cd", "Cd", "Cd", "Cd", "Cd", "Cd", "Cd"], "positions_angstrom": [[3.867, 0.486, 5.5], [7.736, 0.486, 5.5], [1.933, 0.305, 6.056], [5.802, 0.305, 6.056], [7.736, 6.814, 6.424], [3.868, 6.814, 6.424], [1.934, 9.302, 6.699], [5.802, 9.302, 6.699], [7.737, 8.591, 7.091], [3.868, 8.591, 7.091], [1.933, 13.097, 6.981], [5.802, 13.097, 6.981], [1.934, 11.202, 7.47], [5.802, 11.202, 7.47], [7.736, 3.656, 7.608], [3.868, 3.656, 7.608], [7.737, 10.793, 7.864], [3.868, 10.793, 7.864], [1.933, 3.276, 8.118], [5.802, 3.276, 8.118], [1.933, 1.162, 7.839], [5.802, 1.162, 7.839], [7.736, 5.824, 8.02], [3.868, 5.824, 8.02], [1.934, 5.338, 8.497], [5.802, 5.338, 8.497], [7.737, 7.782, 8.84], [3.868, 7.782, 8.84], [1.934, 14.047, 8.973], [5.802, 14.047, 8.973], [1.934, 11.832, 9.39], [5.802, 11.832, 9.39], [7.737, 13.71, 9.492], [3.868, 13.71, 9.492], [7.737, 11.438, 9.862], [3.868, 11.438, 9.862], [1.933, 3.105, 10.029], [5.802, 3.105, 10.029], [7.737, 5.566, 10.435], [3.868, 5.566, 10.435], [1.934, 5.056, 10.703], [5.803, 5.056, 10.703], [0.0, 9.701, 10.712], [3.869, 9.701, 10.712], [0.0, 7.664, 10.85], [3.869, 7.664, 10.85], [1.934, 0.124, 11.139], [5.803, 0.124, 11.139], [1.934, 7.185, 11.331], [5.803, 7.185, 11.331], [0.002, 14.151, 11.639], [3.868, 14.15, 11.646], [-0.005, 12.117, 11.792], [3.877, 12.118, 11.792], [1.933, 2.184, 11.793], [5.808, 2.184, 11.792], [7.74, 1.731, 12.105], [3.87, 1.726, 12.118], [1.931, 4.176, 12.443], [5.809, 4.18, 12.444], [7.737, 10.371, 12.63], [3.877, 10.372, 12.629], [7.739, 8.116, 12.978], [3.876, 8.115, 12.974], [1.94, 10.006, 13.14], [5.807, 10.006, 13.148], [1.941, 7.787, 13.466], [5.807, 7.798, 13.495], [7.762, 14.035, 13.639], [3.852, 14.029, 13.651], [1.936, 1.957, 13.984], [5.813, 1.962, 13.971], [7.737, 1.509, 14.441], [3.881, 1.531, 14.417], [1.956, 6.122, 14.57], [5.826, 6.121, 14.594], [1.935, 4.04, 14.347], [5.814, 4.053, 14.348], [7.746, 11.039, 14.681], [3.871, 11.052, 14.681], [7.743, 3.632, 14.879], [3.877, 3.632, 14.87], [1.944, 10.612, 15.077], [5.802, 10.626, 15.092], [1.969, 8.666, 15.456], [5.794, 8.662, 15.476], [7.729, 13.207, 15.352], [3.884, 13.237, 15.375], [1.943, 12.591, 15.783], [5.805, 12.59, 15.734], [7.687, 0.514, 16.067], [3.936, 0.554, 16.071], [1.966, 6.97, 16.349], [5.834, 6.965, 16.381], [7.797, 6.784, 16.893], [3.902, 6.651, 16.928], [6.32, 8.65, 19.013], [3.583, 7.672, 18.932], [7.891, 5.652, 18.808], [6.738, 11.515, 18.351], [4.015, 10.594, 18.529], [9.045, 9.548, 18.667], [7.085, 14.451, 18.349], [4.417, 13.485, 18.952], [9.486, 12.512, 18.2], [7.416, 17.293, 18.49], [4.682, 16.282, 17.953], [2.07, 15.355, 18.878], [5.102, 19.193, 18.496], [2.417, 18.279, 18.574], [7.426, 9.81, 21.438], [4.527, 8.75, 21.498], [9.426, 7.566, 21.206], [7.881, 12.867, 21.353], [5.186, 11.76, 21.329], [2.395, 10.872, 21.37], [8.341, 15.953, 21.406], [5.642, 14.898, 21.369], [2.869, 13.864, 21.526], [8.87, 18.979, 21.411], [6.116, 17.956, 21.442], [3.418, 16.89, 21.279], [6.612, 6.554, 21.351], [3.879, 19.945, 21.156], [6.159, 8.399, 24.036], [3.395, 7.363, 24.036], [8.369, 6.327, 24.036], [6.711, 11.507, 24.036], [3.948, 10.471, 24.036], [8.922, 9.435, 24.036], [7.264, 14.615, 24.036], [4.501, 13.579, 24.036], [9.475, 12.543, 24.036], [7.817, 17.723, 24.036], [5.053, 16.687, 24.036], [2.29, 15.651, 24.036], [5.606, 19.795, 24.036], [2.843, 18.759, 24.036], [7.264, 9.78, 26.822], [4.501, 8.744, 26.822], [9.475, 7.708, 26.822], [7.817, 12.888, 26.822], [5.053, 11.852, 26.822], [2.29, 10.816, 26.822], [8.369, 15.996, 26.822], [5.606, 14.96, 26.822], [2.843, 13.924, 26.822], [8.922, 19.104, 26.822], [6.159, 18.068, 26.822], [3.395, 17.032, 26.822], [6.711, 6.672, 26.822], [3.948, 20.14, 26.822]]}, "notes_on_the_results": {"known_limit": "The work to part is the strained film's, while the metal's surface energy is the unstrained one. The contact angle, the cap on the work of adhesion and any interface energy therefore mix the two, and may be biased where the strain changes the film's area by over 5%, as it does in this cell. The size of that bias wasn't calculated. The size of a negative barrier is unsure. Such a value says only that this method finds no barrier, with r²SCAN+rVV10's Fermi level above even HSE06's bulk conduction edge. Electrons can then enter the ceramic and bend its bands over 1 to 3 nm, so the value depends on the depth at which it's read, which here is the middle of a thin slab. On TiO₂ and titanates, and less so on NaTaO₃ and WO₃, a negative value may come more from the line-up than from bending, as it depends on which atoms place the edge. Which atoms place the edge correctly wasn't established."}, "run_times": ["search of a film's placings with PET-MAD (152 atoms): 113 s on 16 vCPUs (Intel Xeon).", "r²SCAN+rVV10 relaxation of a slab, 5 runs (56 to 152 atoms): 88 to 1,312 s each on 16 vCPUs (Intel Xeon).", "r²SCAN+rVV10 levels of a slab (152 atoms): 83 s on 16 vCPUs (AMD EPYC)."]}